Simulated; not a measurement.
{"formula": "CsAgUS3", "space_group": "Cmcm", "property": "magnetic ordering temperature, exchange couplings and magnons", "method": {"name": "r²SCAN+rVV10 fit to collinear orders' energies, with a classical Monte Carlo", "program": "The DFT code and UppASD 6.0.2", "known_error": "Our tests had too few crystals with such spins to give its error."}, "notes": ["These values belong to the calculated collinear order, which may well not be the real one, and another order would have others.", "The couplings are from the energies of collinear orders, with the relaxed crystal held. 12 runs were made, in cells of up to 24 atoms. The k-meshes have 32 to 81 points.", "The Curie–Weiss temperature is much rougher than an ordering temperature, and can have the wrong sign where couplings compete.", "With the same couplings, quantum spins S would have mean-field and Curie–Weiss temperatures (S + 1)/S times as large as these classical ones.", "The remaining notes are on the crystal's structure and ground state.", "A partly filled 5f shell has several states in r²SCAN, and a calculation can end in one that is up to 0.1 eV per atom above the lowest, with another gap and another ranking of the magnetic orders.", "The ground state's moments on uranium are the spins alone, without the orbital moments that spin–orbit coupling brings. The real moments on uranium, and their order, may be quite different, or they may vanish.", "r²SCAN puts the filled 5f levels of uranium too high and the empty ones too low, so the real gap may be much wider than r²SCAN's.", "The ground state's two gaps alone don't show whether spin–orbit coupling has inverted the bands.", "With spin–orbit coupling a gap in r²SCAN+rVV10 is usually too narrow, unless the bands are inverted, so it needn't be nearer the real one than the gap without.", "r²SCAN+rVV10 can choose the wrong magnetic order, or give one to a crystal that really has none."], "caution": "Some of these results are doubtful; see the notes after them.", "values": {"curie_temperature_K": null}, "structure": {"cell": {"a": 4.098, "b": 15.137, "c": 10.534}, "sites": [["Cs", "4c", 0, 0.2593, 0.25], ["Ag", "4c", 0, 0.5461, 0.25], ["U", "4a", 0, 0, 0], ["S", "4c", 0, 0.9464, 0.25], ["S", "8f", 0, 0.3816, 0.5393]], "relaxed_in": "r²SCAN+rVV10", "starting_structure": "a measured one from the Crystallography Open Database"}, "ground_state": {"method": "r²SCAN+rVV10", "program": "dft", "energy_above_hull_meV_per_atom": 0, "magnetic_order": "ferromagnetic", "kind_of_order_is_decided_in_this_method": false}, "notes_on_the_results": {"notes": ["The fit is too poor for any of the figures below to be given as a value. Such a misfit comes from couplings of more than two spins, from orbitals that are filled differently in different orders, or from longer couplings than could be fitted.", "They are fitted to E = −Σ J e·e over pairs of unit vectors, so a positive J favours parallel spins. There are 4 couplings, out to 7.8 Å, which take in those of longer bonds. Of the couplings, 3 are too small to tell from none, and taken as none. The fit misses the energies by 23 meV per spin, where those energies span 110 meV per spin. The spins are U 2.0 μB, by the orders' net moments. Spin–orbit coupling is left out, and the functional describes the f moments of U badly, so what follows may be far from the truth.", "The chief couplings in meV, each with the first atom's number of such neighbours: U–U +11.0 (4 at 7.84 Å).", "All of one atom's couplings add up to: U +43.8 meV.", "In the model this order is stable against every small turn, so no spiral, canting or other order lies lower.", "In a classical Monte Carlo (UppASD) it orders at 74 K, against 169 K in mean field. In one direction its order has next to no stiffness, since its layers or chains are hardly coupled or since couplings cancel, and a lone layer or chain of such spins never quite orders. So the Monte Carlo's figure is only an estimate: the temperature at which the order spreads across the finite sample that was simulated, or across one of its layers. Whether and where the real crystal orders would depend on its anisotropy and on quantum fluctuations, which are left out. The Curie–Weiss temperature is +169 K.", "Magnons, by UppASD's linear spin-wave theory without anisotropy: their band is 88 meV wide, and some spins twist almost freely, at least in one direction, so no stiffness is given for the long waves.", "The remaining notes are on the crystal's structure and ground state.", "The magnetic order is undecided, since the lowest states are too close to rank with confidence."]}, "run_times": {"this_property": ["r²SCAN+rVV10 single point, 12 runs (spin-polarised): from 78 s (24 atoms, 40 k-points) to 9.2 min (24 atoms, 32 k-points) on 16 vCPUs (AMD EPYC), summing to 65 min.", "UppASD, classical Heisenberg Monte Carlo temperature scan with the model's ground state and spin waves (2 spins and 4 couplings per cell, supercells of some thousands of spins): 24 s on 16 vCPUs (AMD EPYC).", "Together these used 17 vCPU-hours."]}}